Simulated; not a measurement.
{"formula": "Ta4Co5As5", "space_group": "I-4", "property": "point defect", "of": {"defect": "Sn on As's site", "site": ["As", "8g", 0.0946, 0.2124, 0.7512]}, "method": {"name": "HSE06 supercell at one k-point, with the atoms held where r²SCAN left them after a search in PBEsol, and corrected for its size", "program": "VASP 6.6.1, with our DFT code for the band gap and the permittivities, and pydefect 0.10.1 for the correction"}, "notes": ["Only the nearest neighbours are listed, so longer bonds may be left out.", "HSE06 may make the gap of a non-magnetic compound of Co far too wide, as it does pyrite's by over 1 eV, so levels may lie nearer one edge or both than is given.", "The remaining notes are on the crystal's structure and ground state.", "The gap in r²SCAN is typically 20 to 30% too narrow, by our tests."], "caution": "Some of these results are doubtful; see the notes after them.", "values": {"host_band_gap_eV": 1.89, "stable_charges": [0, -1], "transition_levels": [{"charges": "0/-1", "above_valence_band_eV": 1.21, "below_conduction_band_eV": 0.67}]}, "structure": {"cell": {"a": 8.854, "c": 5.656}, "sites": [["Ta", "8g", 0.0979, 0.2003, 0.2517], ["Co", "2a", 0, 0, 0], ["Co", "8g", 0.1061, 0.7095, 0.4876], ["As", "2c", 0, 0.5, 0.25], ["As", "8g", 0.0946, 0.2124, 0.7512]], "relaxed_in": "r²SCAN", "starting_structure": "a calculated one from the Open Quantum Materials Database"}, "ground_state": {"method": "r²SCAN", "program": "our DFT code", "energy_above_hull_meV_per_atom": 0, "magnetic_order": "none"}, "notes_on_the_results": {"notes": ["Charges from +1 to −1 were calculated, in a supercell of 56 atoms whose images lie 10.5 Å apart. There, at one mean-value k-point, away from Γ, VASP relaxed ten defect structures with PBEsol, and then, with r²SCAN, the best at each charge that the defect held. A relaxation stops, often at its first step in the second functional, once it is predicted to gain under 4 meV more in the first or 8 meV in the second, and that gain is counted. One that runs out of steps may have up to 50 meV left. The size correction (after Kumagai and Oba) uses a static permittivity of 25. Of two sites it is on the one that is lowest at a charge of −1, by 0.06 eV in PBEsol. Its other charges were started only there, and on another site its levels may differ.", "VASP then ran HSE06 on three of the defect's structures and on the perfect cell, with the atoms held. Those are the states that were stable in r²SCAN or might become so, and the hybrid hasn't tested any other charge. The valence-band top is the perfect cell's highest level, moved by r²SCAN's step from its k-point to the true top, and the gap of 1.9 eV is HSE06's by our DFT code. These values leave out spin–orbit coupling, which narrows the ground state's gap by 0.02 eV.", "As the Fermi level rises through the gap, the defect's charge goes from 0 to −1. (0/−1) lies 1.21 eV above the valence-band top and 0.67 eV below the conduction-band bottom. No positive state was found to be stable in the gap (though the crossing (+1/0) lies only 0.04 eV inside the valence band).", "Counting from the valence-band top, the study from r²SCAN's energies, in the same gap, has (0/−1) at 0.95 eV.", "At a charge of −1, it has 4 Co at 2.47 to 2.62 Å and 5 Ta at 2.85 to 3.02 Å, where As had 4 Co at 2.39 to 2.49 Å and 5 Ta at 2.80 to 2.90 Å. At a charge of 0, with one unpaired electron and 67% of the atoms' spin on one Co, it has 4 Co at 2.48 to 2.67 Å and 5 Ta at 2.85 to 2.99 Å, where As had 4 Co at 2.39 to 2.49 Å and 5 Ta at 2.80 to 2.90 Å."], "on_the_method": {"known_error": "Only two deep acceptors' levels were checked, which were 0.06 and 0.13 eV deeper than measured."}}, "run_times": {"this_property": ["Our DFT code, r²SCAN single point (14 atoms, 45 k-points): 15 s on 4 vCPUs (AMD EPYC).", "Our DFT code, HSE06 single point with band energies (14 atoms, 81 k-points, bands at 7 k-points): 3.9 min on 16 vCPUs (AMD EPYC).", "Our DFT code, r²SCAN single point with band energies (14 atoms, 5×5×5 k-mesh, bands at 4 k-points): 26 s on 4 vCPUs (AMD EPYC).", "Our DFT code, r²SCAN DFPT Γ-point phonons, permittivity and Born charges with their ground state (14 atoms, 96 k-points, further k-points of its own for the field's response): 77 s on 16 vCPUs (AMD EPYC).", "pydefect, finite-size charge corrections, 11 runs: 2 to 4 s each on 4 vCPUs (AMD EPYC), summing to 35 s.", "Its runs, timed or not, include those on the perfect crystal, and the semilocal search for the defect's structures."]}}